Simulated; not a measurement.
{"film": "amorphous In–Ga–Zn oxide (In:Ga:Zn = 1:1:4)", "defect": "one H in an oxygen vacancy", "method": "Plane-wave PAW DFT in VASP 6.6.1, with the potentials In_d, Ga_d_GW, Zn, O and H, at 450 eV, in a periodic amorphous cell of about 72 metal atoms, made self-consistent at the one k-point (¼, ¼, ¼). Each run begins with a rough one in PBEsol, which in a charged cell gives a BRMIX warning, as it starts from neutral atoms. Every run is a single point at a structure that r²SCAN relaxed in our DFT code, in a cell that a learned potential had quenched. A defect's structure is a minimum from a search about one site. It needn't be the lowest there, nor its charge the stable one. The cell has one defect for about 100 O, and a uniform background cancels any charge. Its O are matched to the perfect film's by the least movement, which also names any vacant site, and a distance from the defect is from the nearest of that site and its H. r²SCAN and LAK are meta-GGAs, and HSE06 is a screened hybrid. A hyperfine coupling, as ESR or ENDOR sees it, is between the cell's one unpaired electron and a nucleus, with the atoms at rest, scalar relativity and no spin–orbit coupling. It has an isotropic (Fermi contact) part and a dipolar one, and its principal values include both. The core's polarisation is included for O, and left out for the metals. The nuclear g-factors are 5.586 for ¹H, −0.758 for ¹⁷O, 1.231 for ¹¹⁵In, 1.344 for ⁶⁹Ga and 0.350 for ⁶⁷Zn, from PySCF's table. An atom's spin is that within its own sphere, so the atoms' spins add up to less than one, and H's small sphere holds only about 37% of a neutral H atom's. The spread is the share of the atoms over which the spin lies, by the participation ratio of their spins' sizes. The pattern's standard deviation is that in field of all the ESR lines together, resolved splittings included, from the couplings of all the cell's In, Ga and H, taken as those isotopes, over all directions, at a g of 2 and in a much greater field. It isn't one line's width, and where one nucleus gives most of it, ESR may see separate lines. In, Ga and Zn count as bonded to O within 2.65, 2.35 and 2.5 Å, and to H within 2.45, 2.2 and 2.25, and H to O within 1.3.", "film's_making": "The film is modelled by 6 cubic, periodic and stoichiometric cells of 156 atoms, with no surface and no hydrogen of their own. A learned potential cooled each from a melt, at 10 K/ps from 1,900 to 700 K, at no pressure. 2 more of this film's cells were dropped for beginning to crystallise. r²SCAN relaxed the cells to zero pressure, though a cube keeps a shear stress of about 1 GPa, and aged them: it put a vacancy (neutral, and +2) or a proton at each O, or a hydride beside each metal atom, relaxed, undid that and relaxed again, and kept any form that was over 0.04 eV lower with no O–O or metal–metal bond. A wider search can still find lower ones. A sputtered or ALD film isn't made so, and its structure may differ.", "known_errors": "Such a form is almost never the stable one, and many sites have none. Of about 2,100, 99% lay over the mean of the two neighbouring charges in HSE06, and a neutral H atom by 1.7 to 3.2 eV. In eight small radicals in r²SCAN, each element's largest principal values were on average within 3% of those of PySCF with all electrons. In another, whose spin lies in a p orbital of O, r²SCAN's isotropic part there was 50% too large, and HSE06's 4%. At a Zn with spin in its d shell, the core's term that is left out can exceed the isotropic coupling. In six defects' cells in r²SCAN, four k-points moved the largest isotropic coupling by at most 3%, though in three the gap closed, so a larger cell, which wasn't tried, might not hold the electron so. LAK's and HSE06's values are at r²SCAN's structure, and would differ at their own. No second code has repeated a film.", "lab_check": "Against the largest principal values at ten nuclei, of interstitial Zn in ZnSe, H in CaF₂, muonium in MgO and the radicals ZnH, GaO and InO, HSE06's median miss was 5%, with eight within 30%, which passes our bars of 15% and three quarters. r²SCAN's was 5%, and LAK's 6%. But the only Ga and In among them, in GaO and InO, were 46 and 68% too small in HSE06, 30 and 44% in r²SCAN, and 10 and 12% in LAK. We found no measured coupling of a vacancy, or in a film.", "series": "Hyperfine couplings: single H atoms in oxygen vacancies in amorphous In–Ga–Zn oxide (In:Ga:Zn = 1:1:4)", "cell": {"name": "cell 6, site 118", "atoms_with_no_defect": "In12 Ga12 Zn48 O84", "side_Å": 12.51, "film's_density_g/cm³": 5.7}, "charge": "0", "hydrogen_is": "H on metal", "metals_about_the_vacant_site_in_the_perfect_film": "In2Zn2", "atoms_within_4_Å_of_the_defect_or_described_below,_by_their_numbers_in_this_cell,_xyz_in_Å": "the vacant site: 3.52 0.74 0.36; H 155: 0.00 0.00 0.00; Zn 53: -1.40 -0.54 -0.45; In 8: 3.75 2.61 0.23; In 10: 1.66 0.53 -0.88; O 110: 2.03 -0.62 0.98; Zn 62: 3.58 -0.80 2.05; Zn 46: 0.50 -0.35 2.21; Zn 51: 4.61 -0.83 -1.22; O 81: -0.62 1.27 2.11; O 107: 0.49 2.46 -0.88; O 88: 4.46 -1.78 0.53; Zn 34: -0.60 2.59 0.70; O 144: -0.62 -2.02 1.77; O 138: -1.94 0.81 -1.83; O 116: 4.79 0.79 -2.15; O 128: -1.11 -1.75 -1.96; O 98: 2.54 3.04 1.84; O 143: 2.72 -1.26 -1.66; O 149: 5.81 2.80 0.09; O 86: 1.19 0.67 -2.96; O 100: 5.27 2.17 2.83; O 99: -3.23 -1.27 -0.22; O 72: 3.38 3.73 -1.48; In 2: 2.62 -2.64 -0.05; Zn 48: 6.12 2.08 -1.65; In 4: -0.73 2.30 -2.73; Zn 61: -3.34 1.54 -0.54; Ga 14: 0.07 -3.57 1.09; O 84: 0.70 -3.59 -0.75; Zn 38: -5.68 2.14 1.74; O 109: 4.42 -0.97 3.72; O 89: 1.70 0.19 3.76; In 3: 2.29 2.21 3.80; Ga 18: 0.02 -3.06 -2.52; O 78: -2.48 3.13 0.09", "about_this_form": ["In r²SCAN this form's highest filled level lies over the conduction edge or within 0.3 eV of it, so in a larger cell the band may take its electrons."], "electrons": "one more than O²⁻, OH⁻, H⁻ and H₂ need", "spin's_spread": {"r²SCAN": 0.059, "LAK": 0.056, "HSE06": 0.051}, "atom_with_the_most_spin_in_its_sphere": {"r²SCAN": "In 8", "LAK": "In 8", "HSE06": "In 8"}, "nuclei,_which_are_any_H_and_the_atoms_with_the_most_spin_or_contact_density": [{"nucleus": "¹H of atom 155", "neighbours_(and_how_many_O_each_metal_has)": "Zn at 1.57 Å (3 O), In at 1.95 Å (4 O); nearest O at 2.34 and 2.54 Å", "spin_in_s,_p_and_d": {"r²SCAN": "0.002 0.000 0.000", "LAK": "0.001 0.000 0.000", "HSE06": "0.001 0.000 0.000"}, "isotropic_coupling_MHz": {"r²SCAN": 6.3, "LAK": 4.6, "HSE06": 5.0}, "principal_values_MHz": {"r²SCAN": [4.9, 5.6, 8.5], "LAK": [3.2, 3.9, 6.8], "HSE06": [3.5, 4.2, 7.4]}}, {"nucleus": "¹¹⁵In of atom 8", "neighbours": "O at 2.06, 2.08 and 2.08 Å; nearest metal Zn at 3.07 Å", "from_the_defect_Å": 1.89, "in_the_perfect_film": "O at 2.03, 2.06, 2.09, 2.13 and 2.48 Å; nearest metal Zn at 3.17 Å", "moved_from_there_Å": 0.46, "spin_in_s,_p_and_d": {"r²SCAN": "0.076 0.068 0.011", "LAK": "0.081 0.077 0.008", "HSE06": "0.090 0.070 0.012"}, "isotropic_coupling_MHz": {"r²SCAN": 2350, "LAK": 2395, "HSE06": 2503}, "principal_values_MHz": {"r²SCAN": [2270, 2277, 2504], "LAK": [2308, 2312, 2564], "HSE06": [2415, 2421, 2672]}}, {"nucleus": "¹¹⁵In of atom 10", "neighbours": "O at 2.13, 2.22, 2.22 and 2.25 Å; H at 1.95 Å; nearest metal Zn at 3.15 Å", "from_the_defect_Å": 1.95, "in_the_perfect_film": "O at 2.08, 2.11, 2.13, 2.19 and 2.27 Å; nearest metal Zn at 3.03 Å", "moved_from_there_Å": 0.25, "spin_in_s,_p_and_d": {"r²SCAN": "0.033 0.043 0.008", "LAK": "0.033 0.048 0.008", "HSE06": "0.040 0.045 0.009"}, "isotropic_coupling_MHz": {"r²SCAN": 982, "LAK": 945, "HSE06": 1090}, "principal_values_MHz": {"r²SCAN": [932, 934, 1082], "LAK": [890, 891, 1054], "HSE06": [1035, 1037, 1198]}}, {"nucleus": "¹⁷O of atom 98", "neighbours_(and_how_many_O_each_metal_has)": "Zn at 1.88 Å (4 O), In at 2.06 Å (3 O), In at 2.14 Å (5 O)", "from_the_defect_Å": 2.91, "in_the_perfect_film": "Zn at 1.86 Å (4 O), In at 2.03 Å (5 O), In at 2.10 Å (5 O)", "moved_from_there_Å": 0.12, "spin_in_s,_p_and_d": {"r²SCAN": "0.007 0.061 0.000", "LAK": "0.007 0.065 0.000", "HSE06": "0.008 0.061 0.000"}, "isotropic_coupling_MHz": {"r²SCAN": -62.3, "LAK": -63.2, "HSE06": -63.2}, "principal_values_MHz": {"r²SCAN": [-50.1, -50.4, -86.3], "LAK": [-51.4, -51.7, -86.6], "HSE06": [-50.7, -51.1, -87.7]}}, {"nucleus": "¹⁷O of atom 110", "neighbours_(and_how_many_O_each_metal_has)": "Zn at 1.89 Å (3 O), Zn at 1.99 Å (4 O), In at 2.22 Å (4 O), In at 2.35 Å (6 O)", "from_the_defect_Å": 2.11, "in_the_perfect_film": "Zn at 1.97 Å (4 O), Zn at 1.97 Å (5 O), In at 2.08 Å (5 O), In at 2.48 Å (6 O)", "moved_from_there_Å": 1.47, "spin_in_s,_p_and_d": {"r²SCAN": "0.005 0.062 0.000", "LAK": "0.005 0.066 0.000", "HSE06": "0.005 0.060 0.000"}, "isotropic_coupling_MHz": {"r²SCAN": -40.7, "LAK": -44.4, "HSE06": -42.5}, "principal_values_MHz": {"r²SCAN": [-28.7, -28.8, -64.6], "LAK": [-32.3, -32.7, -68.1], "HSE06": [-30.3, -30.6, -66.6]}}, {"nucleus": "¹¹⁵In of atom 3", "neighbours": "O at 2.10, 2.14, 2.15, 2.16 and 2.36 Å; nearest metal In at 3.23 Å", "from_the_defect_Å": 3.93, "in_the_perfect_film": "O at 2.10, 2.11, 2.19, 2.20 and 2.24 Å; nearest metal In at 3.28 Å", "moved_from_there_Å": 0.13, "spin_in_s,_p_and_d": {"r²SCAN": "0.002 0.000 0.000", "LAK": "0.001 0.000 0.000", "HSE06": "0.002 0.001 0.000"}, "isotropic_coupling_MHz": {"r²SCAN": 57.9, "LAK": 42.3, "HSE06": 47.4}, "principal_values_MHz": {"r²SCAN": [56.5, 56.8, 60.5], "LAK": [41.0, 41.2, 44.7], "HSE06": [45.9, 46.1, 50.3]}}, {"nucleus": "¹¹⁵In of atom 4", "neighbours": "O at 2.11, 2.18, 2.21, 2.21, 2.22 and 2.53 Å; nearest metal Zn at 2.91 Å", "from_the_defect_Å": 3.64, "in_the_perfect_film": "O at 2.14, 2.17, 2.21, 2.21, 2.25 and 2.52 Å; nearest metal Zn at 2.91 Å", "moved_from_there_Å": 0.11, "spin_in_s,_p_and_d": {"r²SCAN": "0.001 0.001 0.000", "LAK": "0.001 0.001 0.000", "HSE06": "0.001 0.001 0.000"}, "isotropic_coupling_MHz": {"r²SCAN": 43.3, "LAK": 33.3, "HSE06": 39.2}, "principal_values_MHz": {"r²SCAN": [41.9, 42.4, 45.7], "LAK": [31.9, 32.3, 35.7], "HSE06": [37.9, 38.2, 41.5]}}], "ESR_pattern's_standard_deviation_mT": {"whole": {"r²SCAN": 261.9, "LAK": 264.7, "HSE06": 280.6}, "without_the_nucleus_that_adds_most": {"r²SCAN": 101.5, "LAK": 97.6, "HSE06": 112.4}}, "run_times": ["r²SCAN single point with spin, and hyperfine couplings, in VASP (156 atoms): 1,192 s on 16 vCPUs (Intel Xeon).", "LAK single point with spin, and hyperfine couplings, in VASP (156 atoms): 1,709 s on 16 vCPUs (Intel Xeon).", "HSE06 single point with spin, and hyperfine couplings, in VASP (156 atoms): 4,048 s on 32 vCPUs (AMD EPYC)."]}